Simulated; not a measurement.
{"formula": "FeVAsO6", "space_group": "P4_2nm", "property": "altermagnetism and spin splitting", "method": {"name": "r²SCAN+U (U = 2.5 eV on Fe and 1 eV on V)", "program": "dft", "known_error": "Its classing of a given order agreed with a second analysis for all 137 antiferromagnets in our tests, so it is as sure as the calculated order and structure."}, "notes": ["The remaining notes are on the crystal's structure and ground state.", "In our tests on oxides, the gap in r²SCAN with a U missed measured ones by 0.5 eV on average, and was about as often too wide as too narrow.", "r²SCAN+U can choose the wrong magnetic order, or give one to a crystal that really has none."], "structure": {"cell": {"a": 4.467, "c": 8.793}, "sites": [["Fe", "2a", 0, 0, 0], ["V", "2a", 0, 0, 0.3298], ["As", "2a", 0, 0, 0.6626], ["O", "4c", 0.1858, 0.1858, 0.5016], ["O", "4c", 0.1973, 0.1973, 0.817], ["O", "4c", 0.2103, 0.2103, 0.1657]], "relaxed_in": "r²SCAN+U (U = 2.5 eV on Fe and 1 eV on V)", "starting_structure": "a guess, made by putting other elements into another crystal's structure, and relaxing or resizing it with learned potentials"}, "values": {"is_altermagnet": false, "largest_spin_moment_within_a_sphere_μB": 3.97, "best_other_order_less_best_altermagnet_meV_per_magnetic_atom": -12}, "ground_state": {"method": "r²SCAN+U", "program": "dft", "energy_above_hull_meV_per_atom": 4, "magnetic_order": "antiferromagnetic"}, "notes_on_the_results": {"notes": ["In the calculated order, spins are opposed in all of the Fe–V pairs at 2.90 Å and in half at 3.50 Å. The real crystal's pattern can be another.", "It isn't an altermagnet, since a translation takes one spin's atoms to the other's, which makes the two spins' bands the same at every k-point. Of the orders that were searched, the best altermagnet lies 12 meV per Fe or V atom higher. That compares the best order of each sort on the structure and k-points of the search's rougher runs, and so leaves out what each gains by relaxing."]}}